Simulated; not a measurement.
{"series": "Ions by the loss of Cl from SiCl₄₋ₙ(NH2)ₙ, in the gas", "what_changes": "the number of Cl ligands that NH2 replaces, n", "about": "These values are gathered from the members' own records, and the series may have further members that aren't given here. A pair of members is compared in the methods that have both. The methods disagree on it if two put it in opposite orders, each by more than any stated margin, and it's otherwise too close to tell if one is within that margin. Signs are counted likewise. A percentage is null where the mean size is within the margin. Agreement between methods doesn't show that they're right.", "quantities": [{"quantity": "the threshold at 0 K of dissociative attachment, with the electron on what is lost, in eV", "methods_and_checks": ["A threshold is the least energy that an electron has to bring for the parts at rest, with no barrier or resonance calculated, and a negative one means that the step gives out energy. Single points in PySCF, in a triple-zeta basis with diffuse functions (quadruple zeta for CCSD(T)), on ωB97X-D3(BJ) structures, with a shared spin–orbit shift and, unless the value is vertical, zero-point energy. A member may never have been made. Each ion has the lowest form that any start reached. Other isomers weren't searched for, and may lie lower. Thresholds of attachment aren't checked against measurements."], "members": [{"member": "e⁻ + SiCl4 → SiCl3 + Cl⁻", "ωB97M-V": 1.15, "PBE0-D3(BJ)": 1.03, "r²SCAN-D4": 0.96, "B2GP-PLYP-D3(BJ)": 1.08, "CCSD(T)": 1.16}, {"member": "e⁻ + SiCl3(NH2) → SiCl2(NH2) + Cl⁻", "ωB97M-V": 1.25, "PBE0-D3(BJ)": 1.12, "r²SCAN-D4": 1.04, "B2GP-PLYP-D3(BJ)": 1.17, "CCSD(T)": 1.24}, {"member": "e⁻ + SiCl2(NH2)2 → SiCl(NH2)2 + Cl⁻", "ωB97M-V": 1.45, "PBE0-D3(BJ)": 1.31, "r²SCAN-D4": 1.24, "B2GP-PLYP-D3(BJ)": 1.37, "CCSD(T)": 1.43}, {"member": "e⁻ + SiCl(NH2)3 → Si(NH2)3 + Cl⁻", "ωB97M-V": 1.62, "PBE0-D3(BJ)": 1.47, "r²SCAN-D4": 1.41, "B2GP-PLYP-D3(BJ)": 1.54, "CCSD(T)": 1.6}], "agreement": {"margin": 0.05, "all methods": {"on_each_member's_sign": {"agree": 4, "disagree": 0}, "on_each_pair's_order": {"agree": 6, "disagree": 0}}, "PBE0-D3(BJ) against ωB97M-V": {"on_each_member's_sign": {"agree": 4, "disagree": 0}, "on_each_pair's_order": {"agree": 6, "disagree": 0}, "mean_difference": -0.135, "mean_absolute_difference_as_percent_of_the_mean_size": 9.9, "mean_absolute_difference_in_changes_between_members_as_percent_of_their_mean_size": 6.2}, "r²SCAN-D4 against ωB97M-V": {"on_each_member's_sign": {"agree": 4, "disagree": 0}, "on_each_pair's_order": {"agree": 6, "disagree": 0}, "mean_difference": -0.205, "mean_absolute_difference_as_percent_of_the_mean_size": 15.0, "mean_absolute_difference_in_changes_between_members_as_percent_of_their_mean_size": 3.7}, "B2GP-PLYP-D3(BJ) against ωB97M-V": {"on_each_member's_sign": {"agree": 4, "disagree": 0}, "on_each_pair's_order": {"agree": 6, "disagree": 0}, "mean_difference": -0.0775, "mean_absolute_difference_as_percent_of_the_mean_size": 5.7, "mean_absolute_difference_in_changes_between_members_as_percent_of_their_mean_size": 1.9}, "CCSD(T) against ωB97M-V": {"on_each_member's_sign": {"agree": 4, "disagree": 0}, "on_each_pair's_order": {"agree": 6, "disagree": 0}, "mean_difference": -0.01, "mean_absolute_difference_as_percent_of_the_mean_size": 1.1, "mean_absolute_difference_in_changes_between_members_as_percent_of_their_mean_size": 6.2}}}, {"quantity": "the threshold at 0 K of dissociative ionisation, in eV", "methods_and_checks": ["A threshold is the least energy that an electron has to bring for the parts at rest, with no barrier or resonance calculated, and a negative one means that the step gives out energy. Single points in PySCF, in a triple-zeta basis with diffuse functions (quadruple zeta for CCSD(T)), on ωB97X-D3(BJ) structures, with a shared spin–orbit shift and, unless the value is vertical, zero-point energy. A member may never have been made. Each ion has the lowest form that any start reached. Other isomers weren't searched for, and may lie lower. The check that follows covers only the members that are marked as within it. On 16 measured thresholds of dissociative ionisation (of halomethanes, three hydrides and three carbonyls), ωB97M-V is off by a mean of 0.25 eV (2.1%), which passes the limit of 3% that was set beforehand, as do its trends."], "members": [{"member": "e⁻ + SiCl4 → SiCl3⁺ + Cl + 2 e⁻", "ωB97M-V": 12.49, "PBE0-D3(BJ)": 12.5, "r²SCAN-D4": 12.51, "B2GP-PLYP-D3(BJ)": 12.43, "CCSD(T)": 12.52}, {"member": "e⁻ + SiCl3(NH2) → SiCl2(NH2)⁺ + Cl + 2 e⁻", "ωB97M-V": 11.71, "PBE0-D3(BJ)": 11.72, "r²SCAN-D4": 11.72, "B2GP-PLYP-D3(BJ)": 11.64, "CCSD(T)": 11.73}, {"member": "e⁻ + SiCl2(NH2)2 → SiCl(NH2)2⁺ + Cl + 2 e⁻", "ωB97M-V": 11.09, "PBE0-D3(BJ)": 11.09, "r²SCAN-D4": 11.11, "B2GP-PLYP-D3(BJ)": 11.01, "CCSD(T)": 11.11}, {"member": "e⁻ + SiCl(NH2)3 → Si(NH2)3⁺ + Cl + 2 e⁻", "ωB97M-V": 10.43, "PBE0-D3(BJ)": 10.42, "r²SCAN-D4": 10.45, "B2GP-PLYP-D3(BJ)": 10.35, "CCSD(T)": 10.47}], "agreement": {"margin": 0.05, "all methods": {"on_each_member's_sign": {"agree": 4, "disagree": 0}, "on_each_pair's_order": {"agree": 6, "disagree": 0}}, "PBE0-D3(BJ) against ωB97M-V": {"on_each_member's_sign": {"agree": 4, "disagree": 0}, "on_each_pair's_order": {"agree": 6, "disagree": 0}, "mean_difference": 0.0025, "mean_absolute_difference_as_percent_of_the_mean_size": 0.1, "mean_absolute_difference_in_changes_between_members_as_percent_of_their_mean_size": 1.0}, "r²SCAN-D4 against ωB97M-V": {"on_each_member's_sign": {"agree": 4, "disagree": 0}, "on_each_pair's_order": {"agree": 6, "disagree": 0}, "mean_difference": 0.0175, "mean_absolute_difference_as_percent_of_the_mean_size": 0.2, "mean_absolute_difference_in_changes_between_members_as_percent_of_their_mean_size": 0.4}, "B2GP-PLYP-D3(BJ) against ωB97M-V": {"on_each_member's_sign": {"agree": 4, "disagree": 0}, "on_each_pair's_order": {"agree": 6, "disagree": 0}, "mean_difference": -0.0725, "mean_absolute_difference_as_percent_of_the_mean_size": 0.6, "mean_absolute_difference_in_changes_between_members_as_percent_of_their_mean_size": 1.0}, "CCSD(T) against ωB97M-V": {"on_each_member's_sign": {"agree": 4, "disagree": 0}, "on_each_pair's_order": {"agree": 6, "disagree": 0}, "mean_difference": 0.0275, "mean_absolute_difference_as_percent_of_the_mean_size": 0.2, "mean_absolute_difference_in_changes_between_members_as_percent_of_their_mean_size": 1.0}}}, {"quantity": "the threshold at 0 K of dissociative attachment, with the electron on what remains, in eV", "methods_and_checks": ["A threshold is the least energy that an electron has to bring for the parts at rest, with no barrier or resonance calculated, and a negative one means that the step gives out energy. Single points in PySCF, in a triple-zeta basis with diffuse functions (quadruple zeta for CCSD(T)), on ωB97X-D3(BJ) structures, with a shared spin–orbit shift and, unless the value is vertical, zero-point energy. A member may never have been made. Each ion has the lowest form that any start reached. Other isomers weren't searched for, and may lie lower. Thresholds of attachment aren't checked against measurements."], "members": [{"member": "e⁻ + SiCl4 → SiCl3⁻ + Cl", "ωB97M-V": 1.71, "PBE0-D3(BJ)": 1.76, "r²SCAN-D4": 1.84, "B2GP-PLYP-D3(BJ)": 1.75, "CCSD(T)": 1.77}, {"member": "e⁻ + SiCl3(NH2) → SiCl2(NH2)⁻ + Cl", "ωB97M-V": 2.49, "PBE0-D3(BJ)": 2.54, "r²SCAN-D4": 2.61, "B2GP-PLYP-D3(BJ)": 2.52, "CCSD(T)": 2.51}, {"member": "e⁻ + SiCl2(NH2)2 → SiCl(NH2)2⁻ + Cl", "ωB97M-V": 3.36, "PBE0-D3(BJ)": 3.41, "r²SCAN-D4": 3.48, "B2GP-PLYP-D3(BJ)": 3.39, "CCSD(T)": 3.36}, {"member": "e⁻ + SiCl(NH2)3 → Si(NH2)3⁻ + Cl", "ωB97M-V": 4.39, "PBE0-D3(BJ)": 4.39, "r²SCAN-D4": 4.43, "B2GP-PLYP-D3(BJ)": 4.39, "CCSD(T)": 4.31}], "agreement": {"margin": 0.05, "all methods": {"on_each_member's_sign": {"agree": 4, "disagree": 0}, "on_each_pair's_order": {"agree": 6, "disagree": 0}}, "PBE0-D3(BJ) against ωB97M-V": {"on_each_member's_sign": {"agree": 4, "disagree": 0}, "on_each_pair's_order": {"agree": 6, "disagree": 0}, "mean_difference": 0.0375, "mean_absolute_difference_as_percent_of_the_mean_size": 1.3, "mean_absolute_difference_in_changes_between_members_as_percent_of_their_mean_size": 1.7}, "r²SCAN-D4 against ωB97M-V": {"on_each_member's_sign": {"agree": 4, "disagree": 0}, "on_each_pair's_order": {"agree": 6, "disagree": 0}, "mean_difference": 0.102, "mean_absolute_difference_as_percent_of_the_mean_size": 3.4, "mean_absolute_difference_in_changes_between_members_as_percent_of_their_mean_size": 3.0}, "B2GP-PLYP-D3(BJ) against ωB97M-V": {"on_each_member's_sign": {"agree": 4, "disagree": 0}, "on_each_pair's_order": {"agree": 6, "disagree": 0}, "mean_difference": 0.025, "mean_absolute_difference_as_percent_of_the_mean_size": 0.8, "mean_absolute_difference_in_changes_between_members_as_percent_of_their_mean_size": 1.3}, "CCSD(T) against ωB97M-V": {"on_each_member's_sign": {"agree": 4, "disagree": 0}, "on_each_pair's_order": {"agree": 6, "disagree": 0}, "mean_difference": 0.0, "mean_absolute_difference_as_percent_of_the_mean_size": 1.3, "mean_absolute_difference_in_changes_between_members_as_percent_of_their_mean_size": 4.9}}}]}